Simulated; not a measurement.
{"series": "Ions by the loss of Cl from GeCl2Brₙ, in the gas", "what_changes": "the number of Br ligands, n", "about": "These values are gathered from the members' own records, and the series may have further members that aren't given here. A pair of members is compared in the methods that have both. The methods disagree on it if two put it in opposite orders, each by more than any stated margin, and it's otherwise too close to tell if one is within that margin. Signs are counted likewise. A percentage is null where the mean size is within the margin. Agreement between methods doesn't show that they're right.", "quantities": [{"quantity": "the threshold at 0 K of dissociative attachment, with the electron on what is lost, in eV", "methods_and_checks": ["A threshold is the least energy that an electron has to bring for the parts at rest, with no barrier or resonance calculated, and a negative one means that the step gives out energy. Single points in PySCF, in a triple-zeta basis with diffuse functions (quadruple zeta for CCSD(T)), on ωB97X-D3(BJ) structures, with a shared spin–orbit shift and, unless the value is vertical, zero-point energy. A member may never have been made. Each ion has the lowest form that any start reached. Other isomers weren't searched for, and may lie lower. Thresholds of attachment aren't checked against measurements."], "members": [{"member": "e⁻ + GeCl2 → GeCl + Cl⁻", "ωB97M-V": 0.48, "PBE0-D3(BJ)": 0.55, "r²SCAN-D4": 0.55, "B2GP-PLYP-D3(BJ)": 0.53, "CCSD(T)": 0.5}, {"member": "e⁻ + GeCl2Br → GeClBr + Cl⁻", "ωB97M-V": -1.64, "PBE0-D3(BJ)": -1.44, "r²SCAN-D4": -1.4, "B2GP-PLYP-D3(BJ)": -1.54, "CCSD(T)": -1.59}, {"member": "e⁻ + GeCl2Br2 → GeClBr2 + Cl⁻", "ωB97M-V": 0.09, "PBE0-D3(BJ)": 0.1, "r²SCAN-D4": 0.02, "B2GP-PLYP-D3(BJ)": 0.16, "CCSD(T)": 0.21}], "agreement": {"margin": 0.05, "all methods": {"on_each_member's_sign": {"agree": 2, "disagree": 0, "too_close_to_tell": 1}, "on_each_pair's_order": {"agree": 3, "disagree": 0}}, "PBE0-D3(BJ) against ωB97M-V": {"on_each_member's_sign": {"agree": 3, "disagree": 0}, "on_each_pair's_order": {"agree": 3, "disagree": 0}, "mean_difference": 0.0933, "mean_absolute_difference_as_percent_of_the_mean_size": 12.7, "mean_absolute_difference_in_changes_between_members_as_percent_of_their_mean_size": 9.0}, "r²SCAN-D4 against ωB97M-V": {"on_each_member's_sign": {"agree": 2, "disagree": 0, "too_close_to_tell": 1}, "on_each_pair's_order": {"agree": 3, "disagree": 0}, "mean_difference": 0.08, "mean_absolute_difference_as_percent_of_the_mean_size": 17.2, "mean_absolute_difference_in_changes_between_members_as_percent_of_their_mean_size": 14.6}, "B2GP-PLYP-D3(BJ) against ωB97M-V": {"on_each_member's_sign": {"agree": 3, "disagree": 0}, "on_each_pair's_order": {"agree": 3, "disagree": 0}, "mean_difference": 0.0733, "mean_absolute_difference_as_percent_of_the_mean_size": 10.0, "mean_absolute_difference_in_changes_between_members_as_percent_of_their_mean_size": 2.4}, "CCSD(T) against ωB97M-V": {"on_each_member's_sign": {"agree": 3, "disagree": 0}, "on_each_pair's_order": {"agree": 3, "disagree": 0}, "mean_difference": 0.0633, "mean_absolute_difference_as_percent_of_the_mean_size": 8.6, "mean_absolute_difference_in_changes_between_members_as_percent_of_their_mean_size": 4.7}}}, {"quantity": "the threshold at 0 K of dissociative ionisation, in eV", "methods_and_checks": ["A threshold is the least energy that an electron has to bring for the parts at rest, with no barrier or resonance calculated, and a negative one means that the step gives out energy. Single points in PySCF, in a triple-zeta basis with diffuse functions (quadruple zeta for CCSD(T)), on ωB97X-D3(BJ) structures, with a shared spin–orbit shift and, unless the value is vertical, zero-point energy. A member may never have been made. Each ion has the lowest form that any start reached. Other isomers weren't searched for, and may lie lower. The check that follows covers only the members that are marked as within it. On 16 measured thresholds of dissociative ionisation (of halomethanes, three hydrides and three carbonyls), ωB97M-V is off by a mean of 0.25 eV (2.1%), which passes the limit of 3% that was set beforehand, as do its trends."], "members": [{"member": "e⁻ + GeCl2 → GeCl⁺ + Cl + 2 e⁻", "ωB97M-V": 11.38, "PBE0-D3(BJ)": 11.49, "r²SCAN-D4": 11.6, "B2GP-PLYP-D3(BJ)": 11.38, "CCSD(T)": 11.4}, {"member": "e⁻ + GeCl2Br → GeClBr⁺ + Cl + 2 e⁻", "ωB97M-V": 11.81, "PBE0-D3(BJ)": 11.85, "r²SCAN-D4": 11.91, "B2GP-PLYP-D3(BJ)": 11.78, "CCSD(T)": 11.83}, {"member": "e⁻ + GeCl2Br2 → GeClBr2⁺ + Cl + 2 e⁻", "ωB97M-V": 11.92, "PBE0-D3(BJ)": 11.88, "r²SCAN-D4": 11.91, "B2GP-PLYP-D3(BJ)": 11.85, "CCSD(T)": 11.91}], "agreement": {"margin": 0.05, "all methods": {"on_each_member's_sign": {"agree": 3, "disagree": 0}, "on_each_pair's_order": {"agree": 2, "disagree": 0, "too_close_to_tell": 1}}, "PBE0-D3(BJ) against ωB97M-V": {"on_each_member's_sign": {"agree": 3, "disagree": 0}, "on_each_pair's_order": {"agree": 2, "disagree": 0, "too_close_to_tell": 1}, "mean_difference": 0.0367, "mean_absolute_difference_as_percent_of_the_mean_size": 0.5, "mean_absolute_difference_in_changes_between_members_as_percent_of_their_mean_size": 27.8}, "r²SCAN-D4 against ωB97M-V": {"on_each_member's_sign": {"agree": 3, "disagree": 0}, "on_each_pair's_order": {"agree": 2, "disagree": 0, "too_close_to_tell": 1}, "mean_difference": 0.103, "mean_absolute_difference_as_percent_of_the_mean_size": 0.9, "mean_absolute_difference_in_changes_between_members_as_percent_of_their_mean_size": 42.6}, "B2GP-PLYP-D3(BJ) against ωB97M-V": {"on_each_member's_sign": {"agree": 3, "disagree": 0}, "on_each_pair's_order": {"agree": 3, "disagree": 0}, "mean_difference": -0.0333, "mean_absolute_difference_as_percent_of_the_mean_size": 0.3, "mean_absolute_difference_in_changes_between_members_as_percent_of_their_mean_size": 13.0}, "CCSD(T) against ωB97M-V": {"on_each_member's_sign": {"agree": 3, "disagree": 0}, "on_each_pair's_order": {"agree": 3, "disagree": 0}, "mean_difference": 0.01, "mean_absolute_difference_as_percent_of_the_mean_size": 0.1, "mean_absolute_difference_in_changes_between_members_as_percent_of_their_mean_size": 5.6}}}, {"quantity": "the threshold at 0 K of dissociative attachment, with the electron on what remains, in eV", "methods_and_checks": ["A threshold is the least energy that an electron has to bring for the parts at rest, with no barrier or resonance calculated, and a negative one means that the step gives out energy. Single points in PySCF, in a triple-zeta basis with diffuse functions (quadruple zeta for CCSD(T)), on ωB97X-D3(BJ) structures, with a shared spin–orbit shift and, unless the value is vertical, zero-point energy. A member may never have been made. Each ion has the lowest form that any start reached. Other isomers weren't searched for, and may lie lower. Thresholds of attachment aren't checked against measurements."], "members": [{"member": "e⁻ + GeCl2 → GeCl⁻ + Cl", "ωB97M-V": 2.85, "PBE0-D3(BJ)": 2.74, "r²SCAN-D4": 2.72, "B2GP-PLYP-D3(BJ)": 2.8, "CCSD(T)": 2.73}, {"member": "e⁻ + GeCl2Br → GeClBr⁻ + Cl", "ωB97M-V": 0.43, "PBE0-D3(BJ)": 0.51, "r²SCAN-D4": 0.56, "B2GP-PLYP-D3(BJ)": 0.45, "CCSD(T)": 0.39}, {"member": "e⁻ + GeCl2Br2 → GeClBr2⁻ + Cl", "ωB97M-V": -0.19, "PBE0-D3(BJ)": -0.12, "r²SCAN-D4": -0.13, "B2GP-PLYP-D3(BJ)": -0.14, "CCSD(T)": -0.13}], "agreement": {"margin": 0.05, "all methods": {"on_each_member's_sign": {"agree": 3, "disagree": 0}, "on_each_pair's_order": {"agree": 3, "disagree": 0}}, "PBE0-D3(BJ) against ωB97M-V": {"on_each_member's_sign": {"agree": 3, "disagree": 0}, "on_each_pair's_order": {"agree": 3, "disagree": 0}, "mean_difference": 0.0133, "mean_absolute_difference_as_percent_of_the_mean_size": 7.5, "mean_absolute_difference_in_changes_between_members_as_percent_of_their_mean_size": 6.2}, "r²SCAN-D4 against ωB97M-V": {"on_each_member's_sign": {"agree": 3, "disagree": 0}, "on_each_pair's_order": {"agree": 3, "disagree": 0}, "mean_difference": 0.02, "mean_absolute_difference_as_percent_of_the_mean_size": 9.2, "mean_absolute_difference_in_changes_between_members_as_percent_of_their_mean_size": 8.6}, "B2GP-PLYP-D3(BJ) against ωB97M-V": {"on_each_member's_sign": {"agree": 3, "disagree": 0}, "on_each_pair's_order": {"agree": 3, "disagree": 0}, "mean_difference": 0.00667, "mean_absolute_difference_as_percent_of_the_mean_size": 3.5, "mean_absolute_difference_in_changes_between_members_as_percent_of_their_mean_size": 3.3}, "CCSD(T) against ωB97M-V": {"on_each_member's_sign": {"agree": 3, "disagree": 0}, "on_each_pair's_order": {"agree": 3, "disagree": 0}, "mean_difference": -0.0333, "mean_absolute_difference_as_percent_of_the_mean_size": 6.3, "mean_absolute_difference_in_changes_between_members_as_percent_of_their_mean_size": 5.9}}}]}